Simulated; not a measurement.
{"formula": "Na6MgS4", "space_group": "P6_3mc", "property": "point defect", "of": {"defect": "Ca on Na's site", "site": ["Na", "6c", 0.467, 0.533, 0.3301]}, "method": {"name": "r²SCAN supercell at one k-point, searched from several starting structures in PBEsol, corrected for its size, and set against HSE06's band edges", "program": "VASP 6.6.1, with our DFT code for the band edges and the permittivity, and pydefect 0.10.1 for the correction"}, "notes": ["Aligned by the mean electrostatic potential, HSE06's valence-band top lies 0.42 eV below r²SCAN's, and its conduction-band bottom 0.04 eV below r²SCAN's, whose gap is 3.18 eV with the supercell's settings. Unless it is said below, a deep level stays put while those edges move, so its depth changes by that edge's shift.", "The remaining notes are on the crystal's structure and ground state.", "The gap in r²SCAN is typically 20 to 30% too narrow, by our tests."], "caution": "Some of these results are doubtful; see the notes after them.", "values": {"host_band_gap_eV": 3.56, "stable_charges": [1, 0], "transition_levels": [{"charges": "+1/0", "above_valence_band_eV": 3.49, "below_conduction_band_eV": 0.07, "kind": "shallow donor"}], "formation_energy_with_fermi_level_at_valence_band_top_eV": {"+1": -2.22, "0": 1.27}, "formation_energy_with_fermi_level_in_mid_gap_eV": -0.44, "growth_for_these_energies": {"favours_the_defect": "most", "chemical_potentials_from_elements_at_0_K_eV": {"Ca": -1.45, "Na": -0.18}, "in_equilibrium_with": ["elemental Mg", "solid CaS from the Materials Project", "solid Na₂S from the Materials Project"]}}, "structure": {"cell": {"a": 9.001, "c": 6.933}, "sites": [["Na", "6c", 0.146, 0.854, 0], ["Na", "6c", 0.467, 0.533, 0.3301], ["Mg", "2b", "1/3", "2/3", 0.713], ["S", "2b", "1/3", "2/3", 0.0632], ["S", "6c", 0.1856, 0.8144, 0.6041]], "relaxed_in": "r²SCAN", "starting_structure": "a guess, made by putting other elements into another crystal's structure, and relaxing or resizing it with learned potentials"}, "ground_state": {"method": "r²SCAN", "program": "our DFT code", "energy_above_hull_meV_per_atom": 0, "magnetic_order": "none"}, "notes_on_the_results": {"notes": ["Charges from +1 to −1 were calculated, in a supercell of 66 atoms whose images lie 11.4 Å apart. There, at one mean-value k-point, away from Γ, VASP relaxed eleven defect structures with PBEsol, and then, with r²SCAN, the best at each charge that the defect held. A relaxation stops, often at its first step in the second functional, once it is predicted to gain under 4 meV more in the first or 8 meV in the second, and that gain is counted. One that runs out of steps may have up to 50 meV left. The size correction (after Kumagai and Oba) uses a static permittivity of 7.9. Of two sites it is on the one that is lowest at a charge of +1, by 0.15 eV in PBEsol. Its other charges were started only there, and on another site its levels may differ.", "The level (+1/0) is shallow: no deeper state of its electron was found by a search that began in PBEsol, and a hydrogen-like model with a calculated band mass of 0.32 free-electron masses binds it by roughly 0.069 eV.", "At a charge of +1, it has 6 S at 2.79 to 3.28 Å, 2 Mg at 3.16 to 3.48 Å and 2 Na at 3.30 Å, where Na had 5 S at 2.79 to 3.21 Å, 2 Mg at 3.22 to 3.37 Å and 2 Na at 3.24 Å.", "At a charge of −1 the extra electrons spread widely from each of the search's usual starting structures that settled in PBEsol, whose conduction band lies too low. So four distorted starting structures were relaxed again at a k-point where that band lies 0.65 eV higher. None gave a settled structure with those electrons localised in the gap. A DX centre isn't ruled out.", "With the Fermi level less than 2.22 eV above the valence-band top its energy is below zero, so it would form until it had pushed the Fermi level back.", "Only the nearest neighbours are listed, so longer bonds may be left out. HSE06 often makes so wide a gap too narrow, by a few tenths of an eV or, in the widest, by over 2 eV, so levels may lie further from one edge or both than is given, and one just inside the true gap may be missed. The edges' error also passes into the formation energies of charged states, and of those with a shallow or localised carrier."], "on_the_method": {"known_error": "Twenty donors' levels were 0.15 eV from measured ones on average, but the seven deeper than 0.1 eV were 0.4 off and the worst 1.4; formation energies were 0.5 eV off for Schottky and Frenkel pairs, nearly all in halides, and a like calculation of neutral oxygen vacancies was 0.8 eV off."}}, "run_times": {"this_property": ["Our DFT code, r²SCAN single point (22 atoms, 36 k-points): 21 s on 4 vCPUs (Intel Xeon).", "Our DFT code, HSE06 single point (22 atoms, 12 k-points): 41 s on 16 vCPUs (Intel Xeon).", "Our DFT code, r²SCAN single point with band energies (22 atoms, 80 k-points, bands at 4 k-points): 26 s on 4 vCPUs (Intel Xeon).", "Our DFT code, r²SCAN DFPT Γ-point phonons, permittivity and Born charges with their ground state (22 atoms, 36 k-points, further k-points of its own for the field's response): 86 s on 16 vCPUs (Intel Xeon).", "pydefect, finite-size charge corrections, 10 runs: 2 to 3 s each on 4 vCPUs, summing to 23 s.", "Its runs, timed or not, include those on the perfect crystal, and any on an element, but not those behind its hull of competing phases."]}}